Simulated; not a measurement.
{"formula": "CsAlSiO4", "space_group": "Pna2_1", "property": "spontaneous polarisation and its reversal", "method": {"name": "r²SCAN, by the Berry phase along a path from a relaxed non-polar structure, at 0 K", "program": "The DFT code, with our own scripts for that structure, the path, the branch and the barrier", "known_error": "In our tests on 22 ferroelectric phases, the polarisation at 0 K was typically 28% from the one measured at finite temperature and usually too high, by half or more in all five with barriers under 5 meV per atom. At worst it was 6.6 times the measured one in SrBi₂Ta₂O₉ and 3.5 times in Sn₂P₂S₆, or 1.9 and 2.3 times other published values, which we took up only after seeing those misses. No measurement tests the barrier or the field."}, "notes": ["The polarisation is the change from the reference, a non-polar structure halfway to the reversed crystal, on the one branch that the Berry phase follows over 6 points of a path from there to the crystal, which are interpolated and not relaxed. It is the charge that this route carries, and one that moves other atoms, or turns whole molecules, can give another size or the opposite sign.", "The reference was relaxed with its symmetry held, and is given with its own axes, origin and order of sites.", "The shifts of the crystal's sites run from the reference to the crystal, and are measured from the mean of the O atoms.", "Of six far references that were found, DFT was given only the two that a learned potential, PET-OMat, chose after relaxing each itself. No value here is the potential's.", "References were sought only in the crystal's primitive cell. An antipolar order that needs a larger cell wasn't tried, and could lie far lower, even below the crystal.", "The remaining notes are on the crystal's structure and ground state.", "The gap in r²SCAN is typically 20 to 30% too narrow, by our tests."], "caution": "Some of these results are doubtful; see the notes after them.", "structure": {"cell": {"a": 8.938, "b": 9.445, "c": 5.435}, "sites": [["Cs", "4a", 0.0007, 0.2017, 0], ["Al", "4a", 0.1833, 0.5842, -0.0087], ["Si", "4a", 0.19, 0.4154, 0.491], ["O", "4a", 0.0099, 0.4116, 0.4908], ["O", "4a", 0.2483, 1.0132, 0.7661], ["O", "4a", 0.2474, 0.7563, 0.9552], ["O", "4a", 0.2481, 0.9808, 0.2486]], "relaxed_in": "r²SCAN", "starting_structure": "a measured one from the Crystallography Open Database"}, "values": {"spontaneous_polarisation_μC_per_cm2": 1.2, "switching_barrier_upper_bound_meV_per_atom": 0.3, "polar_well_depth_upper_bound_meV_per_atom": 0.3, "ideal_switching_field_upper_bound_MV_per_cm": null, "its_components_along_the_axes_μC_per_cm2": {"c": 1.2}, "quanta_between_branches_μC_per_cm2": {"c": 19.0}, "shifts_along_the_polarisation_Å": {"Cs": 0.05, "Al": 0.01, "Si": 0.0, "O1": 0.0, "O2": 0.09, "O3": -0.19, "O4": 0.09}, "reference_band_gap_eV": 5.3, "reference_energy_above_the_crystal_meV_per_atom": 0.3, "reference_structure": {"space_group": "Pnma", "cell": {"a": 8.855, "b": 5.454, "c": 9.509}, "sites": [["Cs", "4c", 0.0002, 0.25, 0.2019], ["Al", "4c", 0.1846, 0.25, 0.5841], ["Si", "4c", 0.3079, 0.25, 0.9167], ["O", "4c", 0.2461, 0.25, 0.757], ["O", "4c", 0.4896, 0.25, 0.915], ["O", "8d", 0.2442, 0.0085, 0.9978]]}}, "ground_state": {"method": "r²SCAN", "program": "dft", "energy_above_hull_meV_per_atom": 0, "magnetic_order": "none"}, "notes_on_the_results": {"notes": ["The energy hardly changes along the path, so the calculation can't tell whether the crystal is polar at all.", "No switching field is given, since the path doesn't rise clearly above the crystal.", "The path has a gap at every point that was calculated.", "The search went on to far references, which take a large shear, or a shift of over 1.2 Å for some atom or 0.56 Å as a root mean square. Their paths' values are printed only for comparison, since a real crystal may well not switch by so long a route.", "A far one, in space group P2/c, lies 551 meV per atom above the crystal. Its unrelaxed path's barrier is 551 meV per atom, and it carries 39.2 μC/cm².", "A far one, in space group P-1, lies 315 meV per atom above the crystal. Its unrelaxed path's barrier is 707 meV per atom, and it carries 17.8 μC/cm²."]}, "run_times": {"this_property": ["r²SCAN relaxation, 5 runs (28 atoms): from 9 s (24 k-points, 2 steps) to 26 s (24 k-points, 11 steps) on 16 vCPUs (AMD EPYC), summing to 72 s.", "r²SCAN single point, 3 runs (28 atoms): from 9 s (90 k-points) to 13 s (96 k-points) on 16 vCPUs (AMD EPYC), summing to 33 s.", "r²SCAN single point with band energies, 5 runs (28 atoms): from 7 s (30 k-points, bands at 7 k-points) to 16 s (24 k-points, bands at 76 k-points) on 16 vCPUs (AMD EPYC), summing to 55 s.", "r²SCAN single point with band energies (28 atoms, 24 k-points, bands at 4 k-points): 14 s on 4 vCPUs (AMD EPYC).", "r²SCAN single point with Berry-phase polarisation, 7 runs (28 atoms): from 17 s (45 k-points) to 32 s (60 k-points) on 4 vCPUs (AMD EPYC), summing to 2.5 min.", "r²SCAN single point with Berry-phase polarisation, 20 runs (28 atoms): from 7 s to 15 s (both of those: 60 k-points) on 16 vCPUs (AMD EPYC), summing to 4.1 min.", "The learned potential PET-OMat, screening of polarisation-switching paths (28 atoms, 6 paths): 71 s on 4 vCPUs (AMD EPYC).", "Together these used 2.1 vCPU-hours."]}}